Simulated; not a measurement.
{"series": "Core levels after adsorption of the compounds SiX4 on bare NiAl(110)", "what_changes": "the ligands", "about": "These values are gathered from the members' own records, and the series may have further members that aren't given here. A pair of members is compared in the methods that have both. The methods disagree on it if two put it in opposite orders, each by more than any stated margin, and it's otherwise too close to tell if one is within that margin. Signs are counted likewise. A percentage is null where the mean size is within the margin. Agreement between methods doesn't show that they're right.", "quantities": [{"quantity": "Si 2p3/2 binding energy from the Fermi level, in eV", "methods_and_checks": ["Plane-wave PAW DFT in VASP 6.6.1, as the difference of total energies with and without a core hole, corrected on a surface for the hole's periodic images. Each functional takes the same structure, which r²SCAN+rVV10 in our DFT code relaxed, mostly from a learned potential's proposal. Each element's binding energies are tied to one measured line, so the functionals' agreement on their size shows little, and it's their changes between members that test them. The runs have a frozen core, and on our test molecules r²SCAN's 2p shifts of Al, Si, P and S were on average 6 to 7% larger than all-electron PySCF's, by up to 0.6 eV, and some metals' were off by as large a share or more. A small shift whose initial- and final-state parts nearly cancel can be off by a larger one. A member with unlike atoms of an element gives the sort that its note names. Unless the quantity names an element, that atom can be of another element from one member to the next, as the one that binds comes first. Outside metals each face has its own zero, its vacuum level, so a change of binding energy between faces includes that of their potentials, and spectra wouldn't show it as it stands. Members can differ in their site and coverage, and their own records have the known errors."], "members": [{"member": "SiH4", "note": "2p3/2 of Si in SiH4, bonded to 4 H, and to 2 Ni of the surface; its own record has a doubt; its sort is unchecked against measurements", "r²SCAN": 100.16, "RPBE": 100.19, "PBEsol": 100.19}, {"member": "SiF4", "note": "2p3/2 of Si in SiF4, bonded to 4 F, and to Ni of the surface; its own record has a doubt; its sort is unchecked against measurements", "r²SCAN": 102.09, "RPBE": 102.01, "PBEsol": 101.98}, {"member": "SiI4", "note": "2p3/2 of Si in SiI4, bonded to 4 I; its own record has a doubt; its sort is unchecked against measurements", "r²SCAN": 101.28, "RPBE": 101.15, "PBEsol": 101.26}, {"member": "Si(OEt)4", "note": "2p3/2 of Si in Si(OEt)4, bonded to 4 O, and to Ni of the surface; its own record has a doubt; its sort is unchecked against measurements", "r²SCAN": 101.7, "RPBE": 101.65, "PBEsol": 101.64}], "agreement": {"margin": 0.1, "all methods": {"on_each_member's_sign": {"agree": 4, "disagree": 0}, "on_each_pair's_order": {"agree": 6, "disagree": 0}}, "RPBE against r²SCAN": {"on_each_member's_sign": {"agree": 4, "disagree": 0}, "on_each_pair's_order": {"agree": 6, "disagree": 0}, "mean_difference": -0.0575, "mean_absolute_difference_as_percent_of_the_mean_size": 0.1, "mean_absolute_difference_in_changes_between_members_as_percent_of_their_mean_size": 8.2}, "PBEsol against r²SCAN": {"on_each_member's_sign": {"agree": 4, "disagree": 0}, "on_each_pair's_order": {"agree": 6, "disagree": 0}, "mean_difference": -0.04, "mean_absolute_difference_as_percent_of_the_mean_size": 0.1, "mean_absolute_difference_in_changes_between_members_as_percent_of_their_mean_size": 7.4}}}, {"quantity": "shift of the named atom's line from the free molecule's, in eV", "methods_and_checks": ["Plane-wave PAW DFT in VASP 6.6.1, as the difference of total energies with and without a core hole, corrected on a surface for the hole's periodic images. Each functional takes the same structure, which r²SCAN+rVV10 in our DFT code relaxed, mostly from a learned potential's proposal. Each element's binding energies are tied to one measured line, so the functionals' agreement on their size shows little, and it's their changes between members that test them. The runs have a frozen core, and on our test molecules r²SCAN's 2p shifts of Al, Si, P and S were on average 6 to 7% larger than all-electron PySCF's, by up to 0.6 eV, and some metals' were off by as large a share or more. A small shift whose initial- and final-state parts nearly cancel can be off by a larger one. A member with unlike atoms of an element gives the sort that its note names. Unless the quantity names an element, that atom can be of another element from one member to the next, as the one that binds comes first. Outside metals each face has its own zero, its vacuum level, so a change of binding energy between faces includes that of their potentials, and spectra wouldn't show it as it stands. Members can differ in their site and coverage, and their own records have the known errors."], "members": [{"member": "SiH4", "note": "2p3/2 of Si in SiH4, bonded to 4 H, and to 2 Ni of the surface; counted from free SiH4's Si bonded to 4 H; its own record has a doubt; its sort is unchecked against measurements", "r²SCAN": -2.12, "RPBE": -2.3, "PBEsol": -2.1}, {"member": "SiF4", "note": "2p3/2 of Si in SiF4, bonded to 4 F, and to Ni of the surface; counted from free SiF4's Si bonded to 4 F; its own record has a doubt; its sort is unchecked against measurements", "r²SCAN": -4.96, "RPBE": -4.92, "PBEsol": -4.8}, {"member": "SiI4", "note": "2p3/2 of Si in SiI4, bonded to 4 I; counted from free SiI4's Si bonded to 4 I; its own record has a doubt; its sort is unchecked against measurements", "r²SCAN": -2.69, "RPBE": -2.74, "PBEsol": -2.64}, {"member": "Si(OEt)4", "note": "2p3/2 of Si in Si(OEt)4, bonded to 4 O, and to Ni of the surface; counted from free Si(OEt)4's Si bonded to 4 O; its own record has a doubt; its sort is unchecked against measurements", "r²SCAN": -0.98, "RPBE": -1.04, "PBEsol": -0.91}], "agreement": {"margin": 0.1, "all methods": {"on_each_member's_sign": {"agree": 4, "disagree": 0}, "on_each_pair's_order": {"agree": 6, "disagree": 0}}, "RPBE against r²SCAN": {"on_each_member's_sign": {"agree": 4, "disagree": 0}, "on_each_pair's_order": {"agree": 6, "disagree": 0}, "mean_difference": -0.0625, "mean_absolute_difference_as_percent_of_the_mean_size": 3.1, "mean_absolute_difference_in_changes_between_members_as_percent_of_their_mean_size": 5.4}, "PBEsol against r²SCAN": {"on_each_member's_sign": {"agree": 4, "disagree": 0}, "on_each_pair's_order": {"agree": 6, "disagree": 0}, "mean_difference": 0.075, "mean_absolute_difference_as_percent_of_the_mean_size": 2.8, "mean_absolute_difference_in_changes_between_members_as_percent_of_their_mean_size": 3.5}}}, {"quantity": "shift from the substrate's own line, of a surface atom that the species has changed, in eV", "methods_and_checks": ["Plane-wave PAW DFT in VASP 6.6.1, as the difference of total energies with and without a core hole, corrected on a surface for the hole's periodic images. Each functional takes the same structure, which r²SCAN+rVV10 in our DFT code relaxed, mostly from a learned potential's proposal. Each element's binding energies are tied to one measured line, so the functionals' agreement on their size shows little, and it's their changes between members that test them. The runs have a frozen core, and on our test molecules r²SCAN's 2p shifts of Al, Si, P and S were on average 6 to 7% larger than all-electron PySCF's, by up to 0.6 eV, and some metals' were off by as large a share or more. A small shift whose initial- and final-state parts nearly cancel can be off by a larger one. A member with unlike atoms of an element gives the sort that its note names. Unless the quantity names an element, that atom can be of another element from one member to the next, as the one that binds comes first. Outside metals each face has its own zero, its vacuum level, so a change of binding energy between faces includes that of their potentials, and spectra wouldn't show it as it stands. Members can differ in their site and coverage, and their own records have the known errors."], "members": [{"member": "SiH4", "note": "2p3/2 of surface Ni bonded to H, 6 Al and 4 Ni, and to Si of the species; its own record has a doubt; its sort is unchecked against measurements", "r²SCAN": 0.51, "RPBE": 0.47, "PBEsol": 0.46}, {"member": "SiF4", "note": "2p3/2 of surface Ni bonded to 6 Al and 4 Ni, and to Si of the species; its own record has a doubt; its sort is unchecked against measurements", "r²SCAN": 0.49, "RPBE": 0.44, "PBEsol": 0.42}, {"member": "SiI4", "note": "2p3/2 of surface Ni bonded to 6 Al and 4 Ni, and to I of the species; its sort is unchecked against measurements", "r²SCAN": -0.25, "RPBE": -0.27, "PBEsol": -0.26}, {"member": "Si(OEt)4", "note": "2p3/2 of surface Ni bonded to 6 Al and 4 Ni, and to Si of the species; its own record has a doubt; its sort is unchecked against measurements", "r²SCAN": 0.45, "RPBE": 0.41, "PBEsol": 0.38}], "agreement": {"margin": 0.1, "all methods": {"on_each_member's_sign": {"agree": 4, "disagree": 0}, "on_each_pair's_order": {"agree": 3, "disagree": 0, "too_close_to_tell": 3}}, "RPBE against r²SCAN": {"on_each_member's_sign": {"agree": 4, "disagree": 0}, "on_each_pair's_order": {"agree": 3, "disagree": 0, "too_close_to_tell": 3}, "mean_difference": -0.0375, "mean_absolute_difference_as_percent_of_the_mean_size": 8.8, "mean_absolute_difference_in_changes_between_members_as_percent_of_their_mean_size": 3.9}, "PBEsol against r²SCAN": {"on_each_member's_sign": {"agree": 4, "disagree": 0}, "on_each_pair's_order": {"agree": 3, "disagree": 0, "too_close_to_tell": 3}, "mean_difference": -0.05, "mean_absolute_difference_as_percent_of_the_mean_size": 11.8, "mean_absolute_difference_in_changes_between_members_as_percent_of_their_mean_size": 8.6}}}]}